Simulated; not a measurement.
{"material": "amorphous Fe₇₃B₁₄Sc₁₃", "nominal_atomic_percent": {"B": 14.0, "Fe": 73.0, "Sc": 13.0}, "how_its_cells_were_made": "The learned potential PET-OMat-S 1.0 cooled 4 melts of about 100 atoms (starting temperature 2700 to 2800 K) at 74 to 78 K/ps, with its pressure corrected to DFT's, to 45% of their starting temperature, and then to 300 K in a few ps. VASP, in r²SCAN at one k-point, with collinear spin from a ferromagnetic start, then relaxed each glass's atoms and volume at 0 K. So fast a quench leaves more disorder than a real glass has, and the composition may really crystallise or unmix.", "cell": "Number 3 of 4. One cell's values scatter about the glass's.", "atoms_in_the_cell": {"B": 13, "Fe": 71, "Sc": 13}, "structure": {"method": "A learned potential's quench, relaxed in r²SCAN by VASP.", "cubic_cell_side_angstrom": 10.653, "positions_angstrom": {"B": [[0.07, 5.82, 4.26], [8.59, 2.31, 9.19], [3.91, 1.93, 3.62], [6.68, 9.45, 4.3], [2.27, 8.94, 8.0], [6.3, 4.06, 0.02], [2.6, 7.29, 8.76], [7.22, 8.89, 10.59], [7.27, 0.8, 1.27], [0.99, 2.31, 7.84], [3.34, 7.06, 5.44], [7.77, 4.29, 6.62], [3.06, 2.49, 0.23]], "Fe": [[10.4, 10.15, 10.53], [2.22, 2.91, 6.33], [3.1, 5.48, 7.38], [7.33, 5.22, 1.63], [6.36, 9.52, 1.97], [8.42, 3.91, 10.65], [4.68, 6.93, 9.11], [1.65, 10.46, 9.12], [4.18, 1.27, 5.97], [7.58, 7.85, 5.51], [8.13, 1.03, 7.4], [6.36, 0.22, 5.85], [10.27, 1.2, 8.77], [5.86, 2.13, 4.12], [3.73, 8.08, 3.46], [9.3, 4.26, 2.96], [6.9, 2.01, 10.38], [1.78, 0.27, 6.84], [0.92, 8.11, 9.7], [9.35, 5.19, 5.62], [0.26, 3.2, 1.64], [6.99, 3.71, 8.56], [5.51, 7.82, 0.41], [1.18, 5.31, 2.65], [9.09, 8.2, 9.91], [4.44, 4.89, 9.87], [8.0, 7.53, 1.29], [2.34, 3.61, 8.95], [9.87, 7.6, 5.14], [2.1, 9.73, 3.16], [5.79, 10.41, 10.38], [9.25, 1.67, 0.51], [5.2, 8.52, 5.5], [4.81, 2.67, 9.96], [0.63, 4.46, 7.23], [8.14, 0.01, 9.6], [2.12, 4.23, 0.62], [8.55, 9.89, 1.21], [4.18, 3.62, 5.08], [8.64, 10.2, 5.34], [4.47, 3.45, 7.61], [2.82, 9.26, 5.47], [3.93, 5.74, 4.02], [2.11, 1.09, 4.56], [9.31, 3.16, 7.38], [3.61, 0.6, 10.43], [5.24, 1.22, 1.81], [0.28, 3.49, 4.67], [7.41, 2.78, 2.17], [2.3, 3.35, 3.43], [4.09, 10.14, 7.7], [5.77, 1.19, 8.21], [6.37, 2.79, 6.38], [2.68, 1.34, 2.04], [1.42, 5.7, 9.3], [4.63, 10.49, 3.84], [6.89, 6.04, 9.97], [3.14, 1.57, 8.32], [7.36, 0.49, 3.32], [1.19, 1.59, 0.06], [1.98, 5.18, 5.15], [8.47, 8.87, 3.39], [3.82, 7.85, 7.23], [1.61, 7.34, 4.09], [4.04, 9.57, 1.52], [0.4, 9.68, 4.94], [1.83, 9.88, 0.82], [3.58, 8.94, 9.76], [8.82, 6.48, 3.29], [10.58, 3.54, 9.59], [10.51, 1.34, 6.11]], "Sc": [[6.57, 8.84, 8.09], [8.48, 2.31, 4.87], [0.03, 8.27, 2.07], [2.82, 6.95, 0.97], [9.03, 5.96, 8.16], [9.94, 9.47, 7.63], [6.09, 7.22, 3.14], [5.82, 5.88, 6.85], [10.12, 5.78, 0.56], [4.63, 3.92, 2.0], [1.11, 7.16, 6.81], [6.81, 4.66, 4.29], [10.5, 0.75, 2.84]]}}, "density": {"method": "The volume that VASP's r²SCAN gave after the learned potential's quench.", "known_error": "Against 31 measured amorphous metals it was 3% high on average, and its root-mean-square error in a change was 9%.", "g_per_cm3": 6.44}}